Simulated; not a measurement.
{"formula": "Sr3Sn2O7", "space_group": "I4/mmm", "property": "infrared spectrum", "method": {"name": "r²SCAN, from the harmonic vibrations at Γ and the Born charges", "program": "dft", "known_error": "In our tests of r²SCAN on 200 measured infrared and Raman lines of 41 crystals, half of the frequencies were within 1.6% and nine in ten within 7%, soft ones worst, but no intensity was compared with a measurement."}, "notes": ["By symmetry, the optical modes are 4A1g + B1g + 5Eg, seen in Raman spectra alone; 5A2u + 6Eu, seen in infrared spectra alone; and B2u, seen in neither.", "Only a few kinds of bond are examined in naming a mode's motion, so it may also stretch others.", "The lines are at their harmonic, transverse frequencies. Stability away from Γ wasn't calculated. Intensities are areas, averaged over directions and for a mole of the formula as it's written. A relative one has the largest as 100, and is null where symmetry forbids the line. Brackets give the direction of the field that is absorbed. Only the main shares of the kinetic energy are given.", "The values leave out spin–orbit coupling.", "The remaining notes are on the crystal's structure and ground state.", "The gap in r²SCAN is typically 20 to 30% too narrow, by our tests."], "caution": "Some of these results are doubtful; see the notes after them.", "structure": {"cell": {"a": 4.063, "c": 20.671}, "sites": [["Sr", "2a", 0, 0, 0], ["Sr", "4e", 0, 0, 0.1857], ["Sn", "4e", 0, 0, 0.4011], ["O", "2b", 0, 0, 0.5], ["O", "4e", 0, 0, 0.3021], ["O", "8g", 0, 0.5, 0.097]], "relaxed_in": "r²SCAN", "starting_structure": "a calculated one from the Alexandria database"}, "values": {"infrared_active_lines": 11, "strongest_line_cm-1": 702, "its_intensity_km_per_mol": 2130, "total_intensity_km_per_mol": 8426, "highest_polar_longitudinal_frequency_cm-1": 778, "lines": [{"frequency_cm-1": 72, "symmetry": "Eu (⊥ c)", "relative_intensity": 3, "raman_active": false, "kinetic_energy": "Sr 96%"}, {"frequency_cm-1": 77, "symmetry": "Eg", "relative_intensity": null, "raman_active": true, "kinetic_energy": "Sr 69%, Sn 22%"}, {"frequency_cm-1": 99, "symmetry": "Eu (⊥ c)", "relative_intensity": 60, "raman_active": false, "kinetic_energy": "Sr 53%, O 31%, Sn 16%"}, {"frequency_cm-1": 117, "symmetry": "Eg", "relative_intensity": null, "raman_active": true, "kinetic_energy": "Sn 43%, O 33%, Sr 24%"}, {"frequency_cm-1": 141, "symmetry": "A2u (∥ c)", "relative_intensity": 15, "raman_active": false, "kinetic_energy": "Sr 71%, Sn 16%"}, {"frequency_cm-1": 175, "symmetry": "A2u (∥ c)", "relative_intensity": 7, "raman_active": false, "kinetic_energy": "Sr 83%"}, {"frequency_cm-1": 181, "symmetry": "A1g", "relative_intensity": null, "raman_active": true, "kinetic_energy": "Sr 59%, Sn 26%, O 15%"}, {"frequency_cm-1": 191, "symmetry": "Eu (⊥ c)", "relative_intensity": 2, "raman_active": false, "kinetic_energy": "O 89%"}, {"frequency_cm-1": 199, "symmetry": "A1g", "relative_intensity": null, "raman_active": true, "kinetic_energy": "Sn 54%, Sr 38%"}, {"frequency_cm-1": 219, "symmetry": "Eu (⊥ c)", "relative_intensity": 6, "raman_active": false, "kinetic_energy": "O 98%"}, {"frequency_cm-1": 223, "symmetry": "Eg", "relative_intensity": null, "raman_active": true, "kinetic_energy": "O 95%"}, {"frequency_cm-1": 224, "symmetry": "B2u", "relative_intensity": null, "raman_active": false, "kinetic_energy": "O 100%"}, {"frequency_cm-1": 238, "symmetry": "B1g", "relative_intensity": null, "raman_active": true, "kinetic_energy": "O 100%"}, {"frequency_cm-1": 249, "symmetry": "Eg", "relative_intensity": null, "raman_active": true, "kinetic_energy": "O 69%, Sn 29%"}, {"frequency_cm-1": 251, "symmetry": "Eu (⊥ c)", "relative_intensity": 93, "raman_active": false, "kinetic_energy": "O 65%, Sn 32%"}, {"frequency_cm-1": 297, "symmetry": "A2u (∥ c)", "relative_intensity": 51, "raman_active": false, "kinetic_energy": "O 67%, Sn 32%"}, {"frequency_cm-1": 410, "symmetry": "A1g", "relative_intensity": null, "raman_active": true, "kinetic_energy": "O 85%"}, {"frequency_cm-1": 591, "symmetry": "A2u (∥ c)", "relative_intensity": 48, "raman_active": false, "kinetic_energy": "O 95%", "motion": "stretches Sn–O"}, {"frequency_cm-1": 613, "symmetry": "A1g", "relative_intensity": null, "raman_active": true, "kinetic_energy": "O 92%", "motion": "stretches Sn–O"}, {"frequency_cm-1": 702, "symmetry": "Eu (⊥ c)", "relative_intensity": 100, "raman_active": false, "kinetic_energy": "O 94%", "motion": "stretches Sn–O"}, {"frequency_cm-1": 703, "symmetry": "Eg", "relative_intensity": null, "raman_active": true, "kinetic_energy": "O 94%", "motion": "stretches Sn–O"}, {"frequency_cm-1": 730, "symmetry": "A2u (∥ c)", "relative_intensity": 10, "raman_active": false, "kinetic_energy": "O 97%", "motion": "stretches Sn–O"}]}, "ground_state": {"method": "r²SCAN", "program": "dft", "energy_above_hull_meV_per_atom": 14, "magnetic_order": "none"}, "notes_on_the_results": {"notes": ["The second strongest line, at 251 cm⁻¹, is 93% as strong as the strongest, so a small error could make them change places.", "The Born charges, as means over directions and each element's atoms, are 2.48 for Sr, 4.15 for Sn and −2.25 for O. A line's dipole needn't follow from the mean Born charges, since their principal values run from −3.22 to −1.74 for O.", "The remaining notes are on the crystal's structure and ground state.", "Another structure of this formula, one from the Materials Project in space group Cmcm, lies 13 meV per atom below the crystal."]}, "run_times": {"this_property": ["r²SCAN DFPT Γ-point phonons, permittivity and Born charges with their ground state (12 atoms, 64 k-points, further k-points of its own for the field's response): 11 s on 16 vCPUs (AMD EPYC)."]}}